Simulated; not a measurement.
{"formula": "HfCuGaGe", "space_group": "P4/nmm", "property": "relaxed structure and formation energy", "method": {"name": "r²SCAN", "program": "dft", "known_error": "On alloys and other crystals with few anions or none in our tests, it missed measured formation enthalpies by 0.05 eV per atom and volumes by 1.5% on average. Its competing phases and elements may have used any of our builds. Put on one zero, their energies agreed within 0.13 meV per atom in nine of ten, but about one magnetic run in fifty ended in another state."}, "notes": ["A learned potential took the relaxation's first steps, and DFT finished it. No distortion of lower symmetry was looked for, except any that an order of spins or orbitals brings, so the crystal may be unstable against one.", "The values with spin–orbit coupling rest on a further run, with no atom moved. All the others leave it out.", "The hull is built from a list of measured and predicted phases of these elements, in the same method. Most of those were relaxed by a learned potential and then loosely by DFT, which in a few left the potential's cell as it was.", "In our tests the cohesive energies of 22 transition metals missed by 0.4 eV per atom on average, and a compound carries its elements' errors in proportion.", "The states at the Fermi level are averaged over about 0.1 eV.", "Our list of phases has no other structure of this formula, so none was compared."], "structure": {"origin_choice": 2, "cell": {"a": 3.798, "c": 8.95}, "sites": [["Hf", "2c", 0.25, 0.25, 0.2483], ["Cu", "2a", 0.75, 0.25, 0], ["Ga", "2b", 0.75, 0.25, 0.5], ["Ge", "2c", 0.25, 0.25, 0.8127]], "relaxed_in": "r²SCAN", "before_relaxation": {"source": "a calculated one from the Alexandria database", "space_group": "P4/nmm", "origin_choice": 2, "cell": {"a": 3.841, "c": 8.951}, "sites": [["Hf", "2c", 0.25, 0.25, 0.2474], ["Cu", "2a", 0.75, 0.25, 0], ["Ga", "2b", 0.75, 0.25, 0.5], ["Ge", "2c", 0.25, 0.25, 0.8081]]}}, "values": {"formation_energy_eV_per_atom": -0.376, "energy_above_hull_meV_per_atom": 57, "cohesive_energy_eV_per_atom": 4.62, "band_gap_eV": 0.0, "states_at_fermi_level_per_eV_per_atom": 0.42, "unenhanced_sommerfeld_coefficient_mJ_per_K2_per_mol_of_atoms": 1.0, "density_g_per_cm3": 9.89, "volume_Å3_per_atom": 16.14, "magnetic_order": "none", "formation_energy_with_spin_orbit_eV_per_atom": -0.375, "band_gap_with_spin_orbit_eV": 0.0, "states_at_fermi_level_with_spin_orbit_per_eV_per_atom": 0.42, "dimensions_of_bonding": 3, "is_polar": false, "nearest_neighbours_Å": {"Cu–Ge": 2.53, "Ga–Ga": 2.69, "Hf–Ge": 2.74}, "neighbours": {"Hf": "4 Ge at 2.74 Å, 4 Cu at 2.92 Å and 4 Ga at 2.95 Å [distorted cuboctahedron]", "Cu": "4 Ge at 2.53 Å, 4 Cu at 2.69 Å and 4 Hf at 2.92 Å [cuboctahedron]", "Ga": "4 Ga at 2.69 Å and 4 Hf at 2.95 Å", "Ge": "4 Cu at 2.53 Å and 4 Hf at 2.74 Å"}, "shortest_distances_of_other_pairs_Å": {"Ga–Ge": 3.38, "Hf–Hf": 3.8, "Ge–Ge": 3.8}, "lowest_mixture_of_other_formulas": [{"formula": "HfCuGe", "space_group": "I4/mmm", "share_of_atoms": 0.341, "formation_energy_eV_per_atom": -0.549, "structure_is_from": "the Materials Project"}, {"formula": "HfCu6Ga6", "space_group": "Immm", "share_of_atoms": 0.295, "formation_energy_eV_per_atom": -0.233, "structure_is_from": "Alexandria"}, {"formula": "Hf2GaGe3", "space_group": "Amm2", "share_of_atoms": 0.273, "formation_energy_eV_per_atom": -0.509, "structure_is_by_analogy": true}, {"formula": "HfGa3", "space_group": "I4/mmm", "share_of_atoms": 0.091, "formation_energy_eV_per_atom": -0.412, "structure_is_from": "the Materials Project"}], "energy_above_that_mixture_meV_per_atom": 57}, "notes_on_the_results": {"notes": ["The formation energy is relative to hcp Hf, fcc Cu, α-Ga and diamond Ge.", "No lower state came from starting with parallel or opposed spins."]}, "run_times": {"relaxation_and_ground_state": ["The learned potential PET-MAD, first guess at the structure, which DFT may not use (8 atoms): 12 s on 4 vCPUs (AMD EPYC).", "r²SCAN single point, 9 runs: from 8 s (8 atoms, 256 k-points, light settings) to 30 s (16 atoms, 128 k-points, spin-polarised, light settings) on 4 vCPUs (AMD EPYC), summing to 2.4 min.", "r²SCAN single point, 2 runs (16 atoms, 128 k-points, spin-polarised, light settings): 15 to 17 s each on 16 vCPUs (AMD EPYC).", "r²SCAN relaxation (8 atoms, 294 k-points, 6 steps): 21 s on 4 vCPUs (AMD EPYC).", "r²SCAN single point with band energies (8 atoms, 384 k-points, bands at 164 k-points): 17 s on 4 vCPUs (AMD EPYC).", "r²SCAN single point with density of states (8 atoms, 144 k-points, 1,152-point k-mesh for the density of states): 16 s on 4 vCPUs (AMD EPYC).", "r²SCAN+SOC single point with density of states (8 atoms, 144 k-points, 1,152-point k-mesh for the density of states): 14 s on 16 vCPUs (AMD EPYC).", "Together these used 26 vCPU-minutes."]}}